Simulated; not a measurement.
{"subject": "InGaZnO₄ with W on 25% of the Zn sites (3.1×10²¹ cm⁻³)", "series": ["Dopants on 25% of the Zn sites of InGaZnO₄ (3.1×10²¹ cm⁻³)", "W on Zn in InGaZnO₄"], "host": {"name": "InGaZnO₄", "space_group": "R3m", "conventional_vectors_ang": {"a": [-1.655, 2.867, 0.0], "b": [3.311, 0.0, 0.0], "c": [0.0, 0.0, -25.765]}, "about": "Its lattice was relaxed beforehand in our DFT code, with r²SCAN. It's a crystal with its Ga and Zn in separate layers. Real IGZO has those mixed, and in transistors is mostly amorphous.", "conduction_edge_at": "Γ", "valence_edge_at": "0.33 of the way from Γ to Z"}, "cell": {"about": "One neutral dopant in a periodic cell with the undoped lattice, so the dopants form an ordered array, all of them substitutional, with no pairs, clusters or compensating defects. It doesn't show whether so much can be dissolved, or how much of it would be active in a real sample. In particular, one neutral dopant can't form a negative DX centre by taking another's electron.", "formula": "Zn3In4Ga4O16W", "nearest_dopants_apart_ang": 6.6, "vectors_ang": [[-3.311, 5.734, 0.0], [6.621, 0.0, 0.0], [0.0, -3.823, -8.588]]}, "structure": {"method": "r²SCAN in VASP 6.6.1 (our patched build), on a k-mesh of 4×4×4, shifted off Γ, with our own optimiser. PBEsol first relaxed 7 starts with no symmetry in a cell of 63 atoms: the dopant on its site, with its neighbours moved out or in, with a bond broken in either of two ways, and shaken. r²SCAN then relaxed the lowest few there, each with the symmetry that it nearly had, and the best once more with no symmetry and a bond stretched. That search was repeated in a cell of 28 atoms, where free electrons cost more, and its best form, if new, was tried too. The lowest, and up to five others that might be lower at this concentration, were then relaxed in this cell. A form with less symmetry is taken only if it's lower by about 0.03 eV. In r²SCAN, a dopant whose valence differs from the replaced atom's began with a moment, and unless one is given lost it, or was lower without it. A hybrid's own relaxation, which wasn't run, might trap a carrier that this leaves free.", "known_error": "The search can miss a lower form for a dopant with two or more spare electrons. ", "site": "Zn site, beside 4 O", "point_group": "m", "keeps_the_site's_symmetry": false, "dopant's_move_ang": 0.32, "bonds_ang": ["O 1.947", "O 2.064", "O 2.064", "O 2.077", "O 2.188"], "moment_bohr_magnetons": 2.88, "the_replaced_atom's_bonds_ang": ["O 1.969", "O 1.993", "O 1.993", "O 1.993"], "atoms_near_the_dopant_ang": ["W 0.000 0.000 0.000", "O 0.000 1.891 0.466", "O 1.540 -1.320 0.385", "O -1.540 -1.320 0.385", "O 0.000 -0.278 -2.059", "O 0.000 -0.156 2.183", "Ga 0.000 1.750 2.530", "Zn -1.764 2.546 -0.190", "Zn 1.764 2.546 -0.190", "Ga 1.635 -1.258 2.426", "Ga -1.635 -1.257 2.426"], "other_forms": [{"energy_over_it_eV": 0.01, "site": "Zn site, beside 4 O", "point_group": "m", "keeps_the_site's_symmetry": false, "dopant's_move_ang": 0.27, "bonds_ang": ["O 1.969", "O 1.969", "O 2.002", "O 2.219", "O 2.238"], "moment_bohr_magnetons": 2.88}, {"energy_over_it_eV": 0.22, "site": "Zn site, beside 4 O", "point_group": "3m", "keeps_the_site's_symmetry": true, "dopant's_move_ang": 0.12, "bonds_ang": ["O 1.971", "O 1.971", "O 1.971", "O 2.031", "O 2.191"], "moment_bohr_magnetons": 2.43}], "notes": ["Another site or form lies close, and the other methods might prefer it."]}, "lattice_strain": {"method": "r²SCAN in VASP 6.6.1 (our patched build): the doped cell's stress, less the undoped cell's and corrected for the plane waves' cutoff and the forces left on its atoms, over the host's stiffness. This is the strain that would free the cell, to first order, averaged over the dopant's orientations. It includes the free carriers' own effect. The bands below are at the undoped lattice, and the gap's further change is the undoped host's under this strain, in r²SCAN.", "known_error": "Against measured lattices, for 17 dopants in Si, Ge, diamond, GaAs, GaSb and two oxides, the median error in the strain over the dopants' density was 0.25 Å³, or 9%, with every sign right, which passed our check. In those oxides, Nb's in SrTiO₃ was 1% too large, and Sn's in In₂O₃ 37% too small. It has no layered host. ", "mean_linear_strain_percent": 0.948, "by_axis_percent": {"across c": 0.972, "along c": 0.9}, "linear_strain_over_the_dopants'_density_ang3": 3.09, "gap's_further_change_eV": -0.108}, "bands": {"method": "Each method is a self-consistent run in VASP 6.6.1 (our patched build) on the structure above, with a Gaussian smearing of 0.08 eV and no spin–orbit coupling. Our own script unfolds its orbitals by projecting them on the host's Bloch states. A doped cell's band edge is where most of the weight of the host's edge state has gone, so the dopant's own states may lie in the gap beyond it. Where the dopant splits degenerate states, an edge or valley is the mean of those that fold onto one k-point of the cell. Changes are from the same cell with no dopant, and an edge's own shift is against the mean potential at the cores of the host's atoms beyond the dopant's neighbours. A share on an atom is that of the weight within all the atoms' spheres. Carriers count as free where over half of their orbital (or 35%, if that gives a whole number of them) lies on the host's few states nearest the edge, or nearly all on its nearest dozen, and the edge itself holds some. Two filled orbitals that share one such state evenly count as one. The plane waves reach 430 eV, with the PAW files Ga_d_GW, In_d_GW, O_GW, W_sv and Zn_GW. The undoped host's Fermi surface for that many carriers comes from fine k-meshes of its primitive cell, in the same method, at 0 K, and gives the rigid bands' values. The unfolded band's shift and slope at 2 pairs of k-points then give the values with the dopant, and those with the same carriers in a uniform background in its place. Those points lie away from the array's Bragg planes, on HSE06's surface for the nearest of 0.5, 1, 2 or 3 carriers in the cell. An ordered array also slows an orbital just by mixing in the host's states that it folds nearby, as a random alloy wouldn't. So the slope is divided by that which the same mixture of up to 14 of the nearest would have in the rigid bands. The Fermi level and the edges keep the array's repulsion between those states, except among nearly level ones, whose mean is taken. The optical mass is ne²/ε₀ωp², with ωp unscreened, so a measured plasma edge lies lower by about √ε∞. It has no enhancement by phonons. None of these functionals has the carriers' dynamical screening, which narrows a real doped crystal's gap, and only the hybrid has part of their exchange. The absorption edge is the lowest vertical transition that the carriers don't block, whether or not it's allowed, with no excitons or band tails. The band that holds no carriers is taken to shift as its edge does. Levels are from the doped cell's valence edge, and their ranges are over the k-points that were run. The dopant's own are the states with over a quarter of their weight on it, within the energies that were looked at. For these levels, an edge that isn't well defined is taken as the undoped cell's, aligned by the potential at the cores, or, in a cell with no free carriers or partly filled band, as its lowest empty level, if that is higher.", "known_error": "The masses missed our check against measured plasma energies: for 10 pairs of host and dopant, HSE06's median error was 32%, and the meta-GGAs' 19 to 34%. In HSE06, Mo in In₂O₃ got no mass, and counts as a miss. P in Ge was within 1%, Sn in In₂O₃ about 10% too light, C in GaAs 45% too heavy, and Nb in SrTiO₃ 65% too light. Two labs' masses for Al in ZnO themselves differ by a factor of 1.8. The rise of the absorption edge, or of the Fermi level over the valence edge, missed our check: for 10 donors in oxides and GaN, HSE06's was always above the measured one, by a median of 0.24 eV, or 82%, and the meta-GGAs' by 0.23 to 0.29 eV. It had the right order in 39 of the 41 pairs of one lab's samples that differ by over 0.05 eV. The gap's narrowing by carriers missed our check: for Si in β-Ga₂O₃ and Zn in GaAs, HSE06 gave only about 12% of that inferred from measurements, and the meta-GGAs about 5%. Which of a dopant's carriers are bound, and its own levels, weren't checked against measurements, and one dopant in a cell can't be a mixture of charge states. Mo on 6.25% of In₂O₃'s In sites has no free electrons here in HSE06, though measured Mo-doped films have 2 to 5×10²⁰ cm⁻³. In our tests on F in ZnO and Al in Si, a cutoff of 620 eV with finer grids moved the meta-GGAs' change of gap, Fermi level and mass by at most 1%. For Al in 54 atoms of Si, a finer k-mesh moved HSE06's by 3%, 1% and under 1%. The array's shape matters. For 147 dopants in two shapes of cell, scaled to one concentration, r²SCAN's change of gap differed by a median of 0.012 eV (28% of it), and for one in ten by over 0.04 eV, or more than its own size. Between two shapes of cell, for 120 donors and acceptors in r²SCAN, the dopant's effect on the Fermi level differed by a median of 0.006 eV (2% of its depth), and for one in ten by over 0.04 eV (9%). Its effect on the mass differed by under 4% of the mass for nine in ten. ", "HSE06, a screened hybrid": {"k_mesh": "3×3×3, through Γ", "spin": "It was started with a moment, and the array's moments are all parallel. An edge's level is the two spins' mean.", "outcome": "Each dopant gives 1 free electron to the host's conduction band, or 3.1×10²¹ cm⁻³.", "moment_bohr_magnetons": {"cell": 2.89, "in_the_dopant's_sphere": 2.07, "in_its_neighbours'": 0.14}, "undoped_gap_eV": 2.996, "conduction_edge": {"shift_eV": -0.547, "weight_kept_percent": 62, "on_the_dopant_percent": 17.0, "split_in_the_majority_spin_between": [{"shift_eV": -0.76, "weight_percent": 62}, {"shift_eV": -0.254, "weight_percent": 24}, {"shift_eV": 1.051, "weight_percent": 11}], "minority_spin_over_majority_eV": 0.426}, "valence_edge": {"note": "It isn't well defined, since the dopant spreads its weight over levels that lie well apart.", "split_in_the_majority_spin_between": [{"shift_eV": -1.104, "weight_percent": 9}, {"shift_eV": -0.979, "weight_percent": 13}, {"shift_eV": -0.804, "weight_percent": 8}, {"shift_eV": -0.388, "weight_percent": 10}, {"shift_eV": -0.337, "weight_percent": 10}]}, "free_electrons": {"with_the_dopant": {"fermi_level_above_the_conduction_edge_eV": 2.304, "optical_mass_in_electron_masses": 0.682, "unscreened_plasma_energy_eV": 2.49}, "undoped_in_a_uniform_background": {"gap_change_eV": -0.244, "fermi_level_above_the_conduction_edge_eV": 2.116, "absorption_edge's_rise_eV": 1.874, "optical_mass_in_electron_masses": 0.607, "unscreened_plasma_energy_eV": 2.64}, "undoped_with_rigid_bands": {"fermi_level_above_the_conduction_edge_eV": 2.006, "absorption_edge's_rise_eV": 2.008, "optical_mass_in_electron_masses": 0.634, "optical_mass_by_axis": {"across c": 0.532}, "unscreened_plasma_energy_eV": 2.58, "states_at_the_fermi_level_per_eV_cm3": 3.2e+21}}, "band_at_the_fermi_surface": {"slope_over_the_undoped_band's": 0.92, "at_each_pair_of_k_points": [0.92, 0.93], "with_only_the_seven_nearest_put_down_to_the_array": 0.91, "with_the_array's_own_slowing": 0.89, "weight_kept_percent": 84, "on_the_dopant_percent": 8.7, "mostly_in_its_shell": "d", "on_the_replaced_atom_when_undoped_percent": 2.0}, "dopant's_own_levels": [{"shell": "d", "lies": "in the conduction band", "spin": "majority", "mean_eV": 2.57, "range_eV": [2.24, 2.74], "filled_percent": 100, "on_the_dopant_percent": 75}, {"shell": "d", "lies": "in the conduction band", "spin": "majority", "mean_eV": 3.51, "range_eV": [3.13, 3.63], "filled_percent": 100, "on_the_dopant_percent": 58}, {"shell": "d", "lies": "in the conduction band", "spin": "majority", "mean_eV": 5.69, "range_eV": [5.52, 5.79], "filled_percent": 0, "on_the_dopant_percent": 58}], "energies_looked_at_eV": [-1.4, 5.9], "notes": ["The dopant's effect on the Fermi level's depth is uncertain. Against the uniform background it's +0.19 eV by the sampled k-points, but +0.33 eV by the two cells' own k-meshes, of a depth of 2.30 eV."]}, "r²SCAN, a meta-GGA": {"k_mesh": "6×6×6, shifted off Γ", "spin": "It was started with a moment, and the array's moments are all parallel. An edge's level is the two spins' mean.", "outcome": "The dopant mixes so strongly with the host's conduction band that its electrons are neither clearly free nor clearly bound, so they are given no number, Fermi level or mass.", "moment_bohr_magnetons": {"cell": 2.92, "in_the_dopant's_sphere": 1.99, "in_its_neighbours'": 0.18}, "undoped_gap_eV": 1.748, "conduction_edge": {"shift_eV": -0.169, "weight_kept_percent": 86, "on_the_dopant_percent": 5.9, "minority_spin_over_majority_eV": 0.247}, "valence_edge": {"note": "It isn't well defined, since the dopant spreads its weight over levels that lie well apart.", "split_in_the_majority_spin_between": [{"shift_eV": -1.17, "weight_percent": 8}, {"shift_eV": -1.062, "weight_percent": 7}, {"shift_eV": -0.941, "weight_percent": 9}, {"shift_eV": -0.47, "weight_percent": 28}]}, "dopant's_own_levels": [{"shell": "d", "lies": "in the conduction band", "spin": "majority", "mean_eV": 2.5, "range_eV": [1.89, 3.59], "filled_percent": 100, "on_the_dopant_percent": 67}, {"shell": "d", "lies": "in the conduction band", "spin": "majority", "mean_eV": 4.32, "range_eV": [3.99, 4.59], "filled_percent": 0, "on_the_dopant_percent": 53}, {"shell": "d", "lies": "in the conduction band", "spin": "minority", "mean_eV": 4.97, "range_eV": [4.22, 5.59], "filled_percent": 0, "on_the_dopant_percent": 56}], "energies_looked_at_eV": [-1.5, 5.1]}, "TASK, a meta-GGA made for band gaps": {"k_mesh": "6×6×6, shifted off Γ", "spin": "It was started with a moment, and the array's moments are all parallel. An edge's level is the two spins' mean.", "outcome": "The dopant mixes so strongly with the host's conduction band that its electrons are neither clearly free nor clearly bound, so they are given no number, Fermi level or mass.", "moment_bohr_magnetons": {"cell": 3.14, "in_the_dopant's_sphere": 2.23, "in_its_neighbours'": 0.08}, "undoped_gap_eV": 2.669, "conduction_edge": {"note": "It isn't well defined, since the dopant spreads its weight over levels that lie well apart.", "split_in_the_majority_spin_between": [{"shift_eV": -0.617, "weight_percent": 67}, {"shift_eV": 0.003, "weight_percent": 19}, {"shift_eV": 1.087, "weight_percent": 12}]}, "valence_edge": {"note": "It isn't well defined, since the dopant spreads its weight over levels that lie well apart.", "split_in_the_majority_spin_between": [{"shift_eV": -1.05, "weight_percent": 9}, {"shift_eV": -0.501, "weight_percent": 15}, {"shift_eV": -0.453, "weight_percent": 20}]}, "impurity_bands_in_the_gap": [{"spin": "majority", "mean_eV": 2.46, "range_eV": [2.05, 2.7], "filled_percent": 100, "on_the_dopant_percent": 73, "on_its_neighbours_percent": 14, "can_hold_electrons": 2}], "dopant's_own_levels": [{"shell": "d", "lies": "in the conduction band", "spin": "majority", "mean_eV": 2.68, "range_eV": [2.09, 3.42], "filled_percent": 100, "on_the_dopant_percent": 69}, {"shell": "d", "lies": "in the conduction band", "spin": "majority", "mean_eV": 4.26, "range_eV": [3.75, 4.54], "filled_percent": 42, "on_the_dopant_percent": 55}, {"shell": "d", "lies": "in the conduction band", "spin": "majority", "mean_eV": 4.53, "range_eV": [4.41, 4.71], "filled_percent": 0, "on_the_dopant_percent": 58}, {"shell": "d", "lies": "in the conduction band", "spin": "minority", "mean_eV": 6.15, "range_eV": [5.47, 6.87], "filled_percent": 0, "on_the_dopant_percent": 54}], "energies_looked_at_eV": [-1.5, 6.2]}, "LAK, a meta-GGA made for gaps and bonding": {"k_mesh": "6×6×6, shifted off Γ", "spin": "It was started with a moment, and the array's moments are all parallel. An edge's level is the two spins' mean.", "outcome": "The dopant mixes so strongly with the host's conduction band that its electrons are neither clearly free nor clearly bound, so they are given no number, Fermi level or mass.", "moment_bohr_magnetons": {"cell": 2.93, "in_the_dopant's_sphere": 2.05, "in_its_neighbours'": 0.19}, "undoped_gap_eV": 1.981, "conduction_edge": {"note": "It isn't well defined, since the dopant spreads its weight over levels that lie well apart.", "split_in_the_majority_spin_between": [{"shift_eV": -0.35, "weight_percent": 78}, {"shift_eV": 0.314, "weight_percent": 11}, {"shift_eV": 1.459, "weight_percent": 8}]}, "valence_edge": {"note": "It isn't well defined, since the dopant spreads its weight over levels that lie well apart.", "split_in_the_majority_spin_between": [{"shift_eV": -0.976, "weight_percent": 9}, {"shift_eV": -0.508, "weight_percent": 13}, {"shift_eV": -0.467, "weight_percent": 17}]}, "conduction_band_at_the_level_that_one_electron_for_each_dopant_would_reach": {"slope_over_the_undoped_band's": 0.82, "at_each_pair_of_k_points": [0.8, 0.84], "with_only_the_seven_nearest_put_down_to_the_array": 0.8, "with_the_array's_own_slowing": 0.78, "weight_kept_percent": 78, "on_the_dopant_percent": 13.0, "mostly_in_its_shell": "d", "on_the_replaced_atom_when_undoped_percent": 2.0}, "dopant's_own_levels": [{"shell": "d", "lies": "in the conduction band", "spin": "majority", "mean_eV": 2.44, "range_eV": [1.95, 3.72], "filled_percent": 100, "on_the_dopant_percent": 67}, {"shell": "d", "lies": "in the conduction band", "spin": "majority", "mean_eV": 4.42, "range_eV": [4.14, 4.67], "filled_percent": 0, "on_the_dopant_percent": 53}, {"shell": "d", "lies": "in the conduction band", "spin": "minority", "mean_eV": 5.37, "range_eV": [4.75, 6.05], "filled_percent": 0, "on_the_dopant_percent": 55}], "energies_looked_at_eV": [-1.5, 5.5]}}, "run_times": ["PBEsol relaxation of a doped cell in VASP, 14 runs (28 to 63 atoms): 87 to 1,555 s each on 8 vCPUs (AMD EPYC, Intel Xeon).", "r²SCAN relaxation of a doped cell in VASP, 16 runs (28 to 63 atoms): 433 to 10,153 s each on 32 vCPUs (AMD EPYC, Intel Xeon).", "r²SCAN relaxation of a doped cell in VASP, 3 runs (28 atoms): 1,102 to 1,789 s each on 16 vCPUs (AMD EPYC).", "r²SCAN relaxation of a doped cell in VASP (28 atoms): 1,046 s on 8 vCPUs (Intel Xeon).", "r²SCAN stress of the doped cell in VASP (28 atoms): 1,643 s on 32 vCPUs (AMD EPYC).", "r²SCAN stress of the undoped cell in VASP (28 atoms): 1,023 s on 16 vCPUs (AMD EPYC).", "r²SCAN bands of the doped cell in VASP (28 atoms): 1,277 s on 32 vCPUs (Intel Xeon).", "r²SCAN bands of the undoped cell in VASP (28 atoms): 681 s on 16 vCPUs (AMD EPYC).", "r²SCAN bands of the undoped cell with carriers in a uniform background in VASP (28 atoms): 618 s on 16 vCPUs (AMD EPYC).", "TASK bands of the doped cell in VASP (28 atoms): 1,149 s on 32 vCPUs (AMD EPYC).", "TASK bands of the undoped cell in VASP (28 atoms): 800 s on 16 vCPUs (Intel Xeon).", "TASK bands of the undoped cell with carriers in a uniform background in VASP (28 atoms): 610 s on 16 vCPUs (AMD EPYC).", "LAK bands of the doped cell in VASP (28 atoms): 1,382 s on 32 vCPUs (AMD EPYC).", "LAK bands of the undoped cell in VASP (28 atoms): 643 s on 16 vCPUs (AMD EPYC).", "LAK bands of the undoped cell with carriers in a uniform background in VASP (28 atoms): 654 s on 16 vCPUs (AMD EPYC).", "HSE06 bands of the doped cell in VASP (28 atoms): 10,498 s on 32 vCPUs (AMD EPYC).", "HSE06 bands of the undoped cell in VASP (28 atoms): 2,366 s on 32 vCPUs (AMD EPYC).", "HSE06 bands of the undoped cell with carriers in a uniform background in VASP (28 atoms): 2,464 s on 32 vCPUs (AMD EPYC)."]}